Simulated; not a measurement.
{"formula": "BaMgO2", "space_group": "P4/nmm", "property": "orbital make-up of the electronic states", "method": {"name": "r²SCAN, with Löwdin's projections of the states", "program": "our DFT code", "known_error": "In our tests on 61 crystals, our DFT code and VASP agreed within 0.05 eV on a centre and 1 point on a share nine times in ten, but another choice of orbitals often changes a share by 10 to 60% of itself, and typically moves a centre by 0.1 eV, or by 0.3 for an early metal's d and 0.7 for a metal's p."}, "notes": ["Our DFT code projects the states on free atoms' orbitals, made orthogonal by Löwdin's method, and our own script averages over energy, so counts and shares are approximate.", "A shell's centre is the mean energy of the middle 80% of its filled states, over all its element's atoms, and its marks are the means around their 10% and 90% points. Its count includes its share of the bonds, so a formally empty shell has one too.", "What a shell has below the lowest energy that is counted, as in the 2s bands of N, O and F, is left out, so its count can be short.", "Energies are from the valence-band top, and states are counted down to −12 eV, or −17 for Ba 5p. A shell may have gaps between its marks, so its centre is a mean and needn't be a level. Weight in a distant band can pull a mark far out, and the centre too.", "The shares of the highest filled and the lowest empty state are means over any states that are degenerate with them. Those within 0.3 eV can differ, since a flatter band nearby can outweigh that state.", "The rest of the states lies in shells that aren't named, such as most elements' outer s, or in no orbital, as between the atoms. Most metals' empty p shells aren't projected on, so their neighbours' counts and shares take in part of that weight.", "The empty d shell of Ba is projected on for the shares, and not for the counts.", "The d shell of Ba is wide enough to take in part of the neighbours' states, so its weight in the filled states can be too high.", "These states are calculated without spin–orbit coupling, which would split Ba 5p.", "The remaining notes are on the crystal's structure and ground state.", "The gap in r²SCAN is typically 20 to 30% too narrow, by our tests."], "values": {"filled_shells": {"Ba 5p": {"electrons_per_atom": 5.9, "centre_eV": -10.99, "lower_mark_eV": -11.4, "upper_mark_eV": -10.5}, "O 2p": {"electrons_per_atom": 5.5, "centre_eV": -1.33, "lower_mark_eV": -3.0, "upper_mark_eV": -0.4}}, "shares_within_0.3_eV_of_the_valence_band_top_percent": {"O 2p": 97, "Ba 5d": 1, "the rest": 3}, "shares_within_0.3_eV_of_the_conduction_band_bottom_percent": {"Ba 5d": 95, "O 2p": 2, "the rest": 2}, "shares_of_the_highest_filled_state_percent": {"O 2p": 99, "the rest": 1}, "shares_of_the_lowest_empty_state_percent": {"Ba 5d": 98, "the rest": 2}}, "structure": {"origin_choice": 2, "cell": {"a": 3.935, "c": 7.8}, "sites": [["Ba", "2c", 0.25, 0.25, 0.3226], ["Mg", "2c", 0.25, 0.25, 0.9211], ["O", "2a", 0.75, 0.25, 0], ["O", "2c", 0.25, 0.25, 0.661]], "relaxed_in": "r²SCAN", "starting_structure": "a calculated one from the Alexandria database"}, "ground_state": {"method": "r²SCAN", "program": "our DFT code", "energy_above_hull_meV_per_atom": 35, "magnetic_order": "none"}, "notes_on_the_results": {"notes": ["The highest energy at which Ba 5p holds most of the states is −10.58 eV, and the next band begins 6.60 eV above that."]}, "run_times": {"this_property": ["Our DFT code, r²SCAN single point with density of states, 2 runs (8 atoms, 196 k-points, 1,372-point k-mesh for the density of states): 9 to 10 s each on 4 vCPUs (AMD EPYC).", "Of these, the runs added for the analysis of the shells (methods run: r²SCAN) used 40 vCPU-seconds.", "Of these, the runs added for the analysis of the band edges (methods run: r²SCAN) used 36 vCPU-seconds.", "A calculation may also rest on runs that weren't added for it."]}}